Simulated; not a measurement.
{"formula": "Ba4BiBr3", "space_group": "Cmmm", "property": "band gap", "method": {"name": "HSE06, without phonons or spin–orbit coupling, but for the values that name the coupling", "program": "dft", "known_error": "In our tests HSE06 closed several narrow gaps, of up to 0.3 eV, and an optical one of 0.75 eV. A zero can also be false where the real crystal has a lower symmetry."}, "notes": ["The calculation keeps the crystal's symmetry, so it could miss a gap that needs orbitals or charges to order, or atoms to pair."], "values": {"band_gap_eV": 0.0, "band_gap_with_spin_orbit_eV": 0.0}, "structure": {"cell": {"a": 9.346, "b": 13.469, "c": 4.888}, "sites": [["Ba", "4g", 0.248, 0, 0], ["Ba", "4j", 0, 0.2489, 0.5], ["Bi", "2c", 0.5, 0, 0.5], ["Br", "2d", 0, 0, 0.5], ["Br", "4e", 0.25, 0.25, 0]], "relaxed_in": "r²SCAN+rVV10", "starting_structure": "a calculated one from the Alexandria database"}, "ground_state": {"method": "r²SCAN+rVV10", "program": "dft", "energy_above_hull_meV_per_atom": 47, "band_gap_eV": 0.0, "band_gap_with_spin_orbit_eV": 0.0, "magnetic_order": "none"}, "notes_on_the_results": {"notes": ["When HSE06 is made self-consistent with spin–orbit coupling, there is still no gap."]}, "run_times": {"this_property": ["HSE06 single point with band energies (8 atoms, 54 k-points, bands at 8 k-points): 23 s on 16 vCPUs (AMD EPYC).", "r²SCAN+SOC single point with band energies (8 atoms, 96 k-points, with a search for the band edges over many further k-points): 16 s on 16 vCPUs (AMD EPYC).", "HSE06+SOC single point with band energies (8 atoms, 54 k-points, bands at 2 k-points): 2.7 min on 16 vCPUs (AMD EPYC).", "r²SCAN single point, 2 runs (8 atoms): 7 s (32 k-points) and 18 s (288 k-points) on 4 vCPUs (Intel Xeon).", "r²SCAN single point with band energies (8 atoms, 144 k-points, bands at 142 k-points): 12 s on 16 vCPUs (AMD EPYC).", "Together these used 58 vCPU-minutes."]}}